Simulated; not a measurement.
{"formula": "Au2Br3Cl", "space_group": "P-1", "property": "electric field gradients and quadrupole couplings", "method": {"name": "r²SCAN+rVV10", "program": "dft", "known_error": "These runs use's own PAW data, which differ from the ground state's."}, "notes": ["The gradients are for atoms at rest. Vzz is the tensor's principal value of largest size. A coupling is the size of eQVzz/h, for the isotope's tabulated quadrupole moment Q (Stone, IAEA, INDC(NDS)-0833, 2021). A site's number counts its element's sites in the structure's order.", "Spin–orbit coupling is left out, which can move the gradients at and beside Au. In our tests it moved some heavy elements' by next to nothing, and Bi's in Bi₂Se₃ by over half."], "caution": "Some of these results are doubtful; see the notes after them.", "structure": {"cell": {"a": 3.914, "b": 7.856, "c": 11.43, "alpha": 83.53, "beta": 70.7, "gamma": 82.58}, "sites": [["Au", "2i", -0.1093, -0.0002, 0.3938], ["Au", "2i", 0.1672, 0.6601, 0.8734], ["Br", "2i", 0.0445, 0.6297, 0.1069], ["Br", "2i", 0.2589, 0.6916, 0.646], ["Br", "2i", 0.1187, 0.7012, 0.3834], ["Cl", "2i", 0.3904, 0.9188, 0.8648]], "relaxed_in": "r²SCAN+rVV10", "starting_structure": "a calculated one from the Alexandria database"}, "values": {"sites": {"Au1": {"Vzz_1e21_V_per_m2": -27.5, "asymmetry": 0.15, "Vzz_axis": "towards a neighbouring Br", "isotope": "197Au", "quadrupole_coupling_size_MHz": 364, "highest_NQR_line_MHz": 182}, "Au2": {"Vzz_1e21_V_per_m2": -7.98, "asymmetry": 0.45, "Vzz_axis": "along its bonds to Br and Cl", "isotope": "197Au", "quadrupole_coupling_size_MHz": 106, "highest_NQR_line_MHz": 54.5}, "Br1": {"Vzz_1e21_V_per_m2": -47.8, "asymmetry": 0.13, "isotope": "79Br", "quadrupole_coupling_size_MHz": 357, "highest_NQR_line_MHz": 179}, "Br2": {"Vzz_1e21_V_per_m2": 52.9, "asymmetry": 0.96, "isotope": "79Br", "quadrupole_coupling_size_MHz": 395, "highest_NQR_line_MHz": 226}, "Br3": {"Vzz_1e21_V_per_m2": 35.1, "asymmetry": 0.86, "isotope": "79Br", "quadrupole_coupling_size_MHz": 262, "highest_NQR_line_MHz": 146}, "Cl": {"Vzz_1e21_V_per_m2": 29.7, "asymmetry": 0.06, "isotope": "35Cl", "quadrupole_coupling_size_MHz": 58.6, "highest_NQR_line_MHz": 29.3}}}, "ground_state": {"method": "r²SCAN+rVV10", "program": "dft", "energy_above_hull_meV_per_atom": 46, "magnetic_order": "none"}, "notes_on_the_results": {"notes": ["By Löwdin's projections in the DFT code, Au1's d orbitals hold 9.69 electrons, and dxy + dx²−y² − (dxz + dyz)/2 − dz² is +0.22, with z along the axis of Vzz; Au2's d orbitals hold 9.40 electrons, and dxy + dx²−y² − (dxz + dyz)/2 − dz² is +0.27, with z along the axis of Vzz. These counts move charge from anions to cations, so they compare only between sites with like neighbours, and to about 0.03 electron. A positive imbalance makes Vzz more positive, but uneven p orbitals, which aren't counted, often outweigh it.", "The gradient at Au1 and Au2 is less sure than the known error says. Those of linear gold(I) were 11 to 38% too small, and those of square-planar gold(III) up to 1.9 mm/s off, most of all where the measured one is near zero.", "Where the asymmetry is near 1, Vzz's sign and axis say little.", "The remaining notes are on the crystal's structure and ground state.", "The crystal's relaxation moved far from the starting structure.", "In r²SCAN+rVV10, a gap as narrow as this crystal's is often half the real one, or less."]}, "run_times": {"this_property": ["r²SCAN+rVV10 single point with electric field gradients (12 atoms, 120 k-points): 71 s on 4 vCPUs (Intel Xeon).", "r²SCAN+rVV10 single point (12 atoms, 120 k-points): 8 s on 16 vCPUs (AMD EPYC).", "Together these used 6.9 vCPU-minutes."]}}